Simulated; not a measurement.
{"formula": "In6MoO12", "space_group": "R-3", "property": "point defect", "of": {"defect": "C on O's site", "site": ["O", "18f", 0.0172, 0.1768, 0.8814]}, "method": {"name": "r²SCAN supercell at one k-point, searched from several starting structures in PBEsol, corrected for its size, and set against HSE06's band edges", "program": "VASP 6.6.1, with our DFT code for the band edges and the permittivity, and pydefect 0.10.1 for the correction", "known_error": "Twenty-four acceptors' levels were 0.26 eV from measured ones on average, and mostly too deep; formation energies were 0.5 eV off for Schottky and Frenkel pairs, nearly all in halides, and a like calculation of neutral oxygen vacancies was 0.8 eV off."}, "notes": ["No charge more positive than +4 was calculated, though it may reach one, so a level may be missing, and the formation energy too high. Only the nearest neighbours are listed, so longer bonds may be left out. In such a compound of Mo, HSE06's gap may be too wide as well as too narrow, and the levels' depths err with it. The edges' error also passes into the formation energies of charged states, and of those with a shallow or localised carrier.", "The remaining notes are on the crystal's structure and ground state.", "The gap in r²SCAN is typically 20 to 30% too narrow, by our tests."], "caution": "Some of these results are doubtful; see the notes after them.", "structure": {"cell": {"a": 9.508, "c": 8.951}, "sites": [["In", "18f", 0.0336, 0.2497, 0.6445], ["Mo", "3a", 0, 0, 0], ["O", "18f", 0.0172, 0.1768, 0.8814], ["O", "18f", 0.0195, 0.2187, 0.3946]], "relaxed_in": "r²SCAN", "starting_structure": "a calculated one from the Alexandria database"}, "values": {"host_band_gap_eV": 3.67, "stable_charges": null, "transition_levels": [{"charges": "+4/+3", "above_valence_band_eV": 2.84, "below_conduction_band_eV": 0.83, "kind": "electron localised at the defect"}, {"charges": "+3/+2", "above_valence_band_eV": null, "below_conduction_band_eV": null}, {"charges": "+2/-2", "above_valence_band_eV": null, "below_conduction_band_eV": null}], "formation_energy_with_fermi_level_at_valence_band_top_eV": {"+4": -8.66, "+3": -5.82, "+2": null, "+1": 1.41, "0": 4.29, "-1": 7.79, "-2": 9.95}, "formation_energy_with_fermi_level_in_mid_gap_eV": null, "growth_for_these_energies": {"favours_the_defect": "most", "chemical_potentials_from_elements_at_0_K_eV": {"C": 0.0, "O": -2.17}, "in_equilibrium_with": ["the phases into which the crystal would decompose, in its place", "elemental C", "solid In₂O₃ from the Materials Project", "solid In₂Mo₃O₁₂ from the Materials Project", "solid MoO₂ from the Materials Project"]}, "unpaired_electrons": {"+4": 0, "+3": 1, "-2": 0}, "capture_of_a_carrier": {"charge_before": 3, "captures": "hole", "zero_phonon_line_eV": 2.84, "relaxation_energy_eV": 1.01, "mean_phonon_energy_meV": 72, "huang_rhys_factor": 14.1, "classical_barrier_to_nonradiative_capture_eV": 0.83, "emission_peak_if_radiative_eV": 1.83, "emission_width_at_300_K_eV": 0.67}}, "ground_state": {"method": "r²SCAN", "program": "our DFT code", "energy_above_hull_meV_per_atom": 32, "magnetic_order": "none"}, "notes_on_the_results": {"notes": ["Charges from +4 to −2 were calculated, in a supercell of 76 atoms whose images lie 9.5 Å apart. There, at one mean-value k-point, away from Γ, VASP relaxed 23 defect structures with PBEsol, and then, with r²SCAN, the best at each charge that the defect held. A relaxation stops, often at its first step in the second functional, once it is predicted to gain under 4 meV more in the first or 8 meV in the second, and that gain is counted. One that runs out of steps may have up to 50 meV left. The size correction (after Kumagai and Oba) uses a static permittivity of 21 to 99 by axis. Of two sites it is on the one that is lowest at a charge of −2, by 0.54 eV in PBEsol. Its other charges were started only there, and on another site its levels may differ.", "Aligned by the mean electrostatic potential, HSE06's valence-band top lies 0.74 eV below r²SCAN's, and its conduction-band bottom 0.20 eV above r²SCAN's, whose gap is 2.73 eV with the supercell's settings. Unless it is said below, a deep level stays put while those edges move, so its depth changes by that edge's shift.", "At the level (+4/+3) the electron is localised on a single Mo (one with 5 O neighbours). Its energy is taken from the orbital that it fills, in the distorted cell with that orbital empty, since r²SCAN would spread it out, and moves with the conduction-band bottom from r²SCAN to HSE06. The level (+2/−2) isn't given: a further electron may well be held like the one before it, but this method can't show how deeply. The charge of −2 may not be stable at all, since the state at a charge of +2 may lie lower.", "At a charge of −2, it has 1 Mo at 1.78 Å and 2 In at 2.17 to 2.33 Å, where O had 1 Mo at 1.92 Å and 2 In at 2.21 to 2.29 Å. At a charge of +4, it has 2 O at 1.26 to 1.30 Å and 1 Mo at 2.08 Å, where O had 1 Mo at 1.92 Å and 2 In at 2.21 to 2.29 Å (of which 2 In are now 3.02 to 4.31 Å away), and lies 1.8 Å off the site, and one O atom has moved 1.2 Å towards the defect's site. At a charge of +3 the defect has the localised electron. 57% of its orbital is on one Mo, with 18% in all on two O nearby. The Mo's 5 bonds to O, of 1.79 to 2.37 Å, change by between −0.04 and +0.14 Å.", "At a charge of 0 it or the atoms near it can rearrange, but the best such structure that was found misses being stable by 0.65 eV where it comes nearest: it has 1 O at 1.39 Å, 1 Mo at 1.87 Å and 1 In at 2.32 Å, where O had 1 Mo at 1.92 Å and 2 In at 2.21 to 2.29 Å (of which 1 In is now 2.63 Å away), and lies 0.8 Å off the site, and one O atom has moved 0.8 Å towards the defect's site.", "These energies put the crystal 32 meV per atom above its competing phases of other formulas, so it is taken as level with them, which narrows the chemical potentials' range or fixes them.", "At a charge of +3 the defect can capture a hole from the valence-band top, which frees 2.84 eV. The atoms then move, by 3.3 amu^½ Å in mass-weighted distance, and give 1.01 eV to phonons, so the emission peaks at 1.83 eV. Of that relaxation, 0.33 eV is the correction for the cell's size, mostly for the ions' polarisation beyond it. The motion and its forces are only those within the cell. By the forces that set off that motion, the phonons' mean energy is 72 meV, and so the Huang–Rhys factor is 14. That makes the band 0.63 eV wide at half its height in the cold, and 0.67 eV at 300 K. The two states' parabolas cross 0.83 eV up, which is the classical barrier to capture without light. Any error in HSE06's gap passes into these energies. Stiff modes rule the phonons' mean energy, so the Huang–Rhys factor is a lower bound. The hole is taken from its band's edge, though by this method it first traps itself in this crystal, by 0.85 eV, which would lower the zero-phonon line by as much. In our tests in GaN, this method's emission peaks were 0.15 to 0.9 eV too low.", "These further numbers aren't settled. By r²SCAN's own states, at +4, +3, +2, +1, 0, −1 and −2, without the trapped one, (+4/−2) lies 0.57 eV below the conduction-band bottom, and the metastable (+3/+2) lies 0.30 eV below the conduction-band bottom.", "There is only a bound on the energy at a charge of +2, so the levels on either side aren't settled. By this method an electron also traps itself in the perfect crystal, by 0.64 eV, so no more than the rest of its depth binds it to the defect.", "These numbers aren't settled, and are only for information. The charges that came out stable are +4, +3 and −2. With the Fermi level at the valence-band top, the formation energy came out at −2.24 eV or less at a charge of +2. A bound isn't a run's energy, but that of the next charge with a weakly bound carrier added. Counted from the valence-band top, the runs put the level (+3/−2) at 3.15 eV. In mid-gap the formation energy came out at −1.32 eV.", "O₂ is taken as no richer than at 1000 K and 1 bar, and all else is at 0 K. With the Fermi level less than 2.17 eV above the valence-band top its energy is below zero, so it would form until it had pushed the Fermi level back."]}, "run_times": {"this_property": ["Our DFT code, r²SCAN single point (19 atoms, 54 k-points): 9 s on 4 vCPUs (Intel Xeon 6975P-C).", "Our DFT code, HSE06 single point with band energies (19 atoms, 54 k-points, bands at 3 k-points): 57 s on 16 vCPUs (AMD EPYC).", "Our DFT code, r²SCAN single point with band energies (19 atoms, 100 k-points, bands at 4 k-points): 5 s on 16 vCPUs (Intel Xeon).", "Our DFT code, r²SCAN DFPT Γ-point phonons, permittivity and Born charges with their ground state (19 atoms, 81 k-points, further k-points of its own for the field's response): 62 s on 16 vCPUs (AMD EPYC).", "Our DFT code, r²SCAN DFPT Γ-point phonons with their ground state (19 atoms, 275 k-points): 84 s on 16 vCPUs (AMD EPYC).", "pydefect, finite-size charge corrections, 31 runs: 2 to 6 s each on 4 vCPUs, summing to 79 s.", "Its runs, timed or not, include those on the perfect crystal, and any on an element, but not those behind its hull of competing phases."]}}